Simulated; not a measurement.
{"formula": "Ti5NbZn4", "space_group": "P4/mmm", "property": "electric field gradients and quadrupole couplings", "method": {"name": "r²SCAN", "program": "dft", "known_error": "In our tests on 74 crystals, none a known magnet or with a U, 83 quadrupole couplings lay typically 10% from the measured ones, but small ones can be far off, and in four salts with nearly degenerate d orbitals Fe's Mössbauer splittings were mostly 1.6 to 3 times too large."}, "notes": ["The gradients are for atoms at rest. Vzz is the tensor's principal value of largest size. A coupling is the size of eQVzz/h, for the isotope's tabulated quadrupole moment Q (Stone, IAEA, INDC(NDS)-0833, 2021). A site's number counts its element's sites in the structure's order.", "The gradients are those of the magnetic state, whose order, uneven filling of the orbitals or slight distortion can give a site a gradient or an asymmetry that the structure's symmetry forbids. Where it makes a site's atoms differ, the largest is given. An NQR line leaves out the hyperfine field of that order, which would split it."], "caution": "Some of these results are doubtful; see the notes after them.", "structure": {"cell": {"a": 3.224, "c": 15.302}, "sites": [["Ti", "1a", 0, 0, 0], ["Ti", "2g", 0, 0, 0.1958], ["Ti", "2g", 0, 0, 0.3947], ["Nb", "1d", 0.5, 0.5, 0.5], ["Zn", "2h", 0.5, 0.5, 0.0972], ["Zn", "2h", 0.5, 0.5, 0.2953]], "relaxed_in": "r²SCAN", "starting_structure": "a calculated one from the Alexandria database"}, "values": {"sites": {"Ti1": {"Vzz_1e21_V_per_m2": 0.13, "asymmetry": 0.0, "isotope": "49Ti", "quadrupole_coupling_size_MHz": 0.787, "highest_NQR_line_MHz": 0.169}, "Ti2": {"Vzz_1e21_V_per_m2": 0.01}, "Ti3": {"Vzz_1e21_V_per_m2": 1.06, "asymmetry": 0.0, "isotope": "49Ti", "quadrupole_coupling_size_MHz": 6.36, "highest_NQR_line_MHz": 1.36}, "Nb": {"Vzz_1e21_V_per_m2": 5.23, "asymmetry": 0.0, "Vzz_axis": "along c", "isotope": "93Nb", "quadrupole_coupling_size_MHz": 40.5, "highest_NQR_line_MHz": 6.75}, "Zn1": {"Vzz_1e21_V_per_m2": 0.31, "asymmetry": 0.0, "isotope": "67Zn", "quadrupole_coupling_size_MHz": 0.925, "highest_NQR_line_MHz": 0.278}, "Zn2": {"Vzz_1e21_V_per_m2": -1.19, "asymmetry": 0.0, "isotope": "67Zn", "quadrupole_coupling_size_MHz": 3.52, "highest_NQR_line_MHz": 1.06}}}, "ground_state": {"method": "r²SCAN", "program": "dft", "energy_above_hull_meV_per_atom": 38, "magnetic_order": "antiferromagnetic"}, "notes_on_the_results": {"notes": ["By Löwdin's projections, Nb's d orbitals hold 4.64 electrons, and dxy + dx²−y² − (dxz + dyz)/2 − dz² is −0.02, with z along the axis of Vzz. These counts move charge from anions to cations, so they compare only between sites with like neighbours, and to about 0.03 electron. A positive imbalance makes Vzz more positive, but uneven p orbitals, which aren't counted, often outweigh it.", "At Ti1, Ti2, Ti3, Zn1 and Zn2, a coarser mesh of k-points may change the gradient by up to a quarter, or by 0.04 × 10²¹ V/m² where it is small.", "At Ti2 the asymmetry comes out as 0.00, and 49Ti's coupling and highest NQR line as 0.082 and 0.018 MHz. Only Vzz is given as a value, and it shows only that the gradient is near zero, since in a metal so small a one may be mostly the k-mesh's noise.", "The remaining notes are on the crystal's structure and ground state.", "Only some starts reach its moments, and DFT often gives such a metal moments that the real one lacks, so this one's may not be real."]}, "run_times": {"this_property": ["r²SCAN single point with electric field gradients, 2 runs (20 atoms, spin-polarised): 35 s (288 k-points) and 51 s (675 k-points) on 16 vCPUs (AMD EPYC).", "r²SCAN single point (20 atoms, 288 k-points, spin-polarised): 40 s on 16 vCPUs (AMD EPYC).", "Together these used 34 vCPU-minutes."]}}